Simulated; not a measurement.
{"formula": "Mg3HfTi2N6", "space_group": "C2/m", "property": "lattice thermal conductivity", "of": {"temperature_K": 300}, "method": {"name": "harmonic phonons by finite displacements in r²SCAN", "program": "Our DFT code for the forces and phonopy 4.13 for the interpolation, with our own scripts for the force constants and sums", "known_error": "In our tests of r²SCAN, 11 of 136 crystals with a measured structure had an imaginary mode, and in 7 crystals whose lowest mode was at 20i to 73i cm⁻¹, VASP's lay within 9 cm⁻¹ of it."}, "notes": ["Wavevectors q are in the reciprocal axes of the conventional cell.", "The values leave out spin–orbit coupling."], "caution": "Some of these results are doubtful; see the notes after them.", "values": {"conductivity_W_per_m_K": null}, "structure": {"cell": {"a": 5.317, "b": 9.214, "c": 5.332, "beta": 109.37}, "sites": [["Mg", "2a", 0, 0, 0], ["Mg", "4g", 0, 0.3308, 0], ["Hf", "2d", 0, 0.5, 0.5], ["Ti", "4h", 0, 0.1667, 0.5], ["N", "4i", 0.2351, 0, 0.7334], ["N", "8j", 0.2484, 0.3287, 0.7314]], "relaxed_in": "r²SCAN", "starting_structure": "a calculated one from the Alexandria database"}, "ground_state": {"method": "r²SCAN", "program": "our DFT code", "energy_above_hull_meV_per_atom": 21, "magnetic_order": "none"}, "notes_on_the_results": {"notes": ["No conductivity was calculated, since the Boltzmann equation needs every phonon to be real.", "There are imaginary modes at 1 of the 7 wavevectors that were calculated. The lowest calculated mode is 107i cm⁻¹ at q = (2/3, 0, −1/2). It has 82% of its kinetic energy on Ti and 15% on N. Ti moves furthest. So the crystal would distort at 0 K, unless zero-point motion prevents it. Heat can make such a structure stable, which harmonic phonons can't show.", "The remaining notes are on the crystal's structure and ground state.", "At its size, the gap in r²SCAN is typically 20 to 40% too narrow, by our tests, and can be under half the real one."]}, "run_times": {"this_property": ["Our DFT code, r²SCAN single point, 110 runs: from 19 s (12 atoms, 504 k-points) to 3.8 min (72 atoms, 72 k-points) on 16 vCPUs (AMD EPYC), summing to 82 min.", "Our DFT code, r²SCAN DFPT permittivity and Born charges with their ground state (12 atoms, 5×5×5 k-mesh, further k-points of its own for the field's response): 21 s on 16 vCPUs (AMD EPYC).", "phonopy, phonon spectrum and thermal properties from given force constants (12 atoms): 7 s on 4 vCPUs (AMD EPYC).", "phonopy, phonon density of states from given force constants (12 atoms): 3 s on 4 vCPUs (AMD EPYC).", "Together these used 22 vCPU-hours."]}}